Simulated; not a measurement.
{"material": "amorphous SiO₂/largely crystalline HfO₂ with an oxide layer of 50% Nb and 50% Y", "family": "dipole layers between amorphous silica and largely crystalline hafnia", "design": {"dopant": "Nb", "codopant": "Y", "share": 50}, "added_cations_1e14_per_cm2": {"Nb": 3.63, "Y": 3.63}, "method": "Learned potentials made this structure. NEP89 quenched the two films, and PET-MAD relaxed them, and then, with every mass set to 25 u, melted the middle of the stack at 5000 K, held it at 3200 K for 4.5 ps, cooled it to 1400 K in 9 ps and then to 100 K, and relaxed it. r²SCAN at 500 eV (PAW, Γ point, dipole correction) then relaxed it for up to 12 steps, towards 0.12 eV/Å. Atoms tagged 0 stayed where the potentials put them, and those tagged 2 moved as one body. The undoped stacks' and crystalline oxides' values were calculated beforehand in the DFT code, with the same PAW files. A threshold shift is the vacuum step of a blank, which is the same stack with a layer of HfO₂, less this stack's.", "check_against_measurements": "This method missed its check: for six elements, differences between mean shifts were 0.32 V off, where 0.25 was allowed and predicting no change gives 0.44. That supports a large change's direction, and not its size. The other quantities are unchecked. No measured shift was compared for Nb. Measured with Y alone, in other stacks: −0.14 V for 0.1 nm of its oxide, and −0.22 V for 0.7 nm (Zheng et al., IEEE Transactions on Electron Devices, 2022).", "limits": "There is no silicon channel, gate metal or fixed charge, and the layer was put at the interface by hand. The potentials have no explicit long-range electrostatics. PET-MAD's energies favour large dipoles more than r²SCAN's do, so it probably exaggerates differences between layers. The slab's free faces can set its gap. The melt's height is fixed by an assumed volume for each oxide, which the added thickness mostly repeats.", "note": "This is one small glass. Its step scatters from glass to glass by 0.6 to 1.2 V, depending on the layer, so only the mean of many is a prediction. A state's shares are as the DFT code divides it among the atoms, and another division would give other shares.", "zero_of_the_shifts": "The blank only adds HfO₂ to HfO₂, which should shift nothing, yet its vacuum step lies 0.26 ± 0.05 V from that of the stack with no layer, for an unknown cause. So the zero of these shifts is unsure by about that much, and those from the blank were mostly more negative than the measured ones. This layer's mean shift is negative from the blank and positive from the stack with no layer, so the calculation doesn't show which way it moves a threshold.", "threshold_shift_of_all_cells_V": {"mean": -0.158, "standard_error": 0.061, "cells": 126, "mean_from_the_stack_with_no_layer": 0.104}, "r2SCAN": {"vacuum_step_hafnia_less_silica_eV": -1.542, "slab_gap_eV": 2.988, "highest_filled_state_shares": {"O": 0.95, "Si": 0.0, "Hf": 0.04, "Y": 0.0, "Nb": 0.0}, "lowest_empty_state_shares": {"O": 0.32, "Si": 0.02, "Hf": 0.0, "Y": 0.01, "Nb": 0.65}, "threshold_shift_V": 0.042, "largest_force_left_eV_per_angstrom": 0.097, "dopants": {"Nb": {"effective_coordination_number": 3.89, "oxygen_bond_angstrom": 1.867, "share_of_its_oxygens_on_Si": 0.44, "share_of_its_oxygens_on_Hf": 0.19}, "Y": {"effective_coordination_number": 5.09, "oxygen_bond_angstrom": 2.228, "share_of_its_oxygens_on_Si": 0.4, "share_of_its_oxygens_on_Hf": 0.3}}, "Si_O_Si_bridges": 39, "oxygens_on_one_Si": 18, "O_O_bonds": 0}, "structure_from_the_learned_potentials": {"cell_angstrom": [10.5, 10.5, 30.0], "elements": "O Si O O O O Si O O O Si O O O Si O O Si O Si O Si O O O Si O Si Si O Si Si O O O O Si O O O O O Si O O O O O Si Si Si Si O O O O O O O O Si O O Si Si Si O O Si O Si O O Hf O Hf Hf Hf Hf O Hf O Hf Hf O O Hf O Hf O Hf O Hf O O Hf O O O Hf O Hf O O O O O O O O O O Hf O O O O O O O O O O O Hf Hf Hf O Hf O O Hf O O O O Hf O Hf O Hf O O O O O O Y O O Y O O Y O O Nb O O Nb O Y Nb O O O O Nb", "tags": "010100001001101001000101011101000010001111011110110101011011111010010011112211221221121212112222111112212221122121222111122212211112121112222121111111111111111111111111", "positions_angstrom": [[2.121, 7.28, 5.462], [6.154, 8.543, 10.179], [10.264, 1.556, 8.197], [1.287, 5.838, 16.878], [2.691, 8.242, 7.951], [8.355, 8.876, 7.016], [4.831, 10.38, 6.345], [0.05, 10.174, 6.236], [6.25, 0.9, 14.59], [6.27, 8.581, 8.584], [0.687, 0.964, 6.973], [2.538, 8.962, 11.241], [1.248, 2.331, 10.16], [10.127, 7.461, 5.833], [1.13, 8.842, 12.114], [0.096, 8.623, 8.248], [5.405, 4.219, 6.611], [6.57, 5.064, 12.999], [1.073, 3.748, 7.801], [0.381, 2.865, 8.956], [3.674, 9.359, 5.767], [10.467, 5.632, 10.207], [3.021, 3.514, 5.938], [7.61, 8.587, 10.889], [0.8, 4.905, 5.478], [9.188, 8.446, 17.472], [5.255, 4.153, 13.319], [7.078, 1.692, 15.711], [0.868, 6.426, 6.045], [9.172, 6.634, 10.092], [1.425, 3.586, 6.226], [3.498, 0.993, 8.568], [4.831, 1.484, 5.871], [4.603, 10.494, 7.938], [3.908, 0.098, 12.709], [6.742, 6.724, 6.854], [9.913, 8.779, 6.786], [4.023, 2.496, 8.17], [3.313, 0.712, 10.166], [6.516, 5.307, 11.358], [0.411, 3.353, 17.0], [0.267, 5.305, 11.782], [6.857, 8.356, 7.098], [3.916, 5.189, 11.312], [1.041, 7.52, 13.112], [10.05, 4.213, 9.553], [5.183, 7.35, 10.62], [1.055, 6.288, 7.664], [5.207, 5.746, 10.478], [10.429, 6.302, 13.02], [1.317, 7.613, 8.554], [8.989, 7.826, 11.183], [0.813, 2.128, 5.823], [10.285, 8.842, 11.182], [2.126, 0.716, 7.716], [7.932, 4.17, 13.2], [6.585, 6.274, 14.04], [6.137, 9.443, 6.102], [0.878, 2.395, 14.567], [1.209, 6.767, 9.957], [3.789, 10.033, 11.189], [2.877, 3.194, 12.734], [3.077, 5.486, 14.022], [5.452, 5.758, 7.225], [4.856, 2.97, 17.14], [3.242, 7.932, 6.433], [4.287, 6.706, 6.618], [5.306, 9.784, 10.745], [4.372, 2.923, 6.627], [5.309, 5.519, 8.831], [3.735, 4.51, 12.837], [9.047, 7.11, 12.663], [2.434, 1.833, 18.796], [7.877, 5.99, 19.042], [2.511, 3.453, 22.517], [4.261, 4.867, 23.003], [2.511, 8.394, 20.424], [9.536, 3.132, 20.489], [4.26, 10.114, 23.017], [6.015, 5.979, 22.723], [5.999, 8.437, 20.409], [9.51, 3.449, 22.521], [0.76, 4.864, 23.003], [2.534, 3.195, 20.4], [0.772, 4.577, 20.855], [2.51, 0.727, 22.721], [9.54, 8.504, 20.467], [4.26, 8.74, 24.488], [0.81, 0.638, 19.095], [7.757, 3.492, 24.476], [4.107, 0.498, 19.157], [7.776, 2.005, 20.859], [9.512, 2.198, 24.105], [2.51, 8.701, 22.533], [4.257, 3.495, 24.474], [0.762, 10.113, 23.017], [5.975, 9.99, 19.059], [7.054, 2.616, 18.709], [9.528, 4.587, 18.994], [0.862, 5.81, 19.035], [4.209, 9.789, 20.901], [7.763, 4.865, 23.006], [0.76, 6.299, 24.534], [7.873, 9.883, 20.834], [4.261, 1.056, 24.533], [6.008, 3.455, 22.519], [6.008, 8.702, 22.533], [9.614, 7.19, 18.556], [7.583, 4.686, 20.691], [0.761, 1.055, 24.535], [0.764, 3.493, 24.474], [7.839, 7.407, 20.553], [2.511, 7.446, 24.112], [4.324, 4.6, 20.829], [7.766, 6.299, 24.537], [9.51, 0.722, 22.726], [6.013, 0.727, 22.723], [2.474, 9.775, 18.923], [9.418, 9.666, 18.652], [9.548, 1.767, 18.885], [0.674, 9.865, 20.794], [9.512, 5.977, 22.719], [9.509, 8.698, 22.532], [4.261, 6.3, 24.532], [6.065, 3.248, 20.367], [7.759, 10.112, 23.019], [6.011, 2.203, 24.104], [3.109, 0.481, 15.363], [4.154, 5.84, 19.08], [0.786, 2.044, 20.651], [2.453, 4.549, 18.955], [2.512, 2.203, 24.102], [4.262, 7.314, 20.616], [2.51, 5.979, 22.718], [1.1, 10.142, 13.083], [2.519, 7.055, 18.862], [7.729, 0.706, 19.123], [7.761, 1.054, 24.538], [9.512, 7.445, 24.112], [0.761, 8.74, 24.488], [6.013, 7.448, 24.114], [0.7, 7.276, 20.557], [7.756, 8.739, 24.49], [5.991, 6.792, 18.933], [7.684, 0.91, 16.969], [4.798, 1.399, 17.522], [0.944, 0.677, 16.939], [1.516, 1.781, 12.165], [10.293, 5.229, 14.234], [4.384, 2.013, 20.464], [1.193, 9.65, 15.296], [7.614, 5.318, 17.182], [8.489, 2.438, 15.16], [8.651, 3.359, 17.306], [4.285, 6.156, 16.844], [7.653, 8.173, 17.199], [9.528, 3.439, 13.82], [3.418, 3.283, 16.368], [5.152, 8.811, 15.061], [4.621, 10.408, 14.498], [10.131, 8.605, 16.235], [6.316, 6.891, 16.05], [1.672, 2.34, 16.265], [5.036, 3.99, 18.423], [2.524, 7.998, 15.498], [9.92, 2.495, 12.389], [6.185, 3.021, 16.139], [2.705, 6.227, 15.788]]}, "structure_after_r2SCAN": {"cell_angstrom": [10.5, 10.5, 30.0], "elements": "O Si O O O O Si O O O Si O O O Si O O Si O Si O Si O O O Si O Si Si O Si Si O O O O Si O O O O O Si O O O O O Si Si Si Si O O O O O O O O Si O O Si Si Si O O Si O Si O O Hf O Hf Hf Hf Hf O Hf O Hf Hf O O Hf O Hf O Hf O Hf O O Hf O O O Hf O Hf O O O O O O O O O O Hf O O O O O O O O O O O Hf Hf Hf O Hf O O Hf O O O O Hf O Hf O Hf O O O O O O Y O O Y O O Y O O Nb O O Nb O Y Nb O O O O Nb", "tags": "010100001001101001000101011101000010001111011110110101011011111010010011112211221221121212112222111112212221122121222111122212211112121112222121111111111111111111111111", "positions_angstrom": [[2.121, 7.28, 5.462], [6.162, 8.585, 10.174], [10.264, 1.556, 8.197], [1.412, 6.35, 16.607], [2.691, 8.242, 7.951], [8.355, 8.876, 7.016], [4.831, 10.38, 6.345], [0.05, 10.174, 6.236], [6.322, 1.306, 14.378], [6.27, 8.581, 8.584], [0.687, 0.964, 6.973], [2.585, 8.987, 11.186], [1.339, 2.385, 10.103], [10.127, 7.461, 5.833], [1.162, 8.91, 12.03], [0.096, 8.623, 8.248], [5.405, 4.219, 6.611], [6.675, 5.25, 12.892], [1.073, 3.748, 7.801], [0.381, 2.865, 8.956], [3.674, 9.359, 5.767], [10.451, 5.63, 10.201], [3.021, 3.514, 5.938], [7.625, 8.626, 10.863], [0.8, 4.905, 5.478], [9.308, 8.937, 17.232], [5.39, 4.322, 13.265], [7.194, 2.076, 15.49], [0.868, 6.426, 6.045], [9.178, 6.655, 10.078], [1.425, 3.586, 6.226], [3.498, 0.993, 8.568], [4.831, 1.484, 5.871], [4.603, 10.494, 7.938], [3.904, 0.2, 12.658], [6.742, 6.724, 6.854], [9.913, 8.779, 6.786], [4.023, 2.496, 8.17], [3.325, 0.746, 10.161], [6.576, 5.458, 11.26], [0.61, 3.808, 16.738], [0.198, 5.292, 11.805], [6.857, 8.356, 7.098], [3.961, 5.218, 11.25], [1.11, 7.567, 12.984], [10.039, 4.204, 9.558], [5.143, 7.424, 10.596], [1.055, 6.288, 7.664], [5.224, 5.82, 10.435], [10.46, 6.406, 13.0], [1.317, 7.613, 8.554], [9.019, 7.887, 11.13], [0.813, 2.128, 5.823], [10.317, 8.901, 11.096], [2.126, 0.716, 7.716], [8.065, 4.387, 13.002], [6.659, 6.507, 13.875], [6.137, 9.443, 6.102], [0.992, 2.631, 14.366], [1.205, 6.747, 9.957], [3.82, 10.067, 11.166], [3.09, 3.223, 12.732], [3.153, 5.659, 13.853], [5.452, 5.758, 7.225], [5.029, 3.463, 16.867], [3.242, 7.932, 6.433], [4.287, 6.706, 6.618], [5.348, 9.848, 10.746], [4.372, 2.923, 6.627], [5.309, 5.519, 8.831], [3.856, 4.599, 12.787], [9.096, 7.221, 12.625], [2.58, 2.359, 18.498], [8.038, 6.543, 18.728], [2.653, 4.017, 22.219], [4.404, 5.431, 22.705], [2.651, 8.927, 20.14], [9.646, 3.674, 20.189], [4.403, 10.678, 22.718], [6.158, 6.543, 22.425], [6.139, 8.947, 20.124], [9.652, 4.013, 22.223], [0.903, 5.428, 22.705], [2.685, 3.733, 20.108], [0.911, 5.129, 20.555], [2.653, 1.291, 22.422], [9.692, 9.034, 20.196], [4.402, 9.304, 24.19], [0.943, 1.179, 18.844], [7.899, 4.055, 24.178], [4.25, 1.021, 18.892], [7.888, 2.545, 20.592], [9.654, 2.762, 23.807], [2.653, 9.265, 22.235], [4.4, 4.059, 24.176], [0.904, 10.676, 22.718], [6.105, 10.501, 18.804], [7.246, 3.155, 18.414], [9.671, 5.112, 18.684], [1.007, 6.338, 18.77], [4.341, 10.327, 20.618], [7.905, 5.429, 22.708], [0.903, 6.863, 24.236], [8.031, 10.426, 20.552], [4.404, 1.62, 24.235], [6.15, 4.018, 22.221], [6.151, 9.266, 22.235], [9.813, 7.704, 18.289], [7.742, 5.23, 20.394], [0.904, 1.618, 24.237], [0.906, 4.057, 24.176], [7.987, 7.945, 20.253], [2.654, 8.01, 23.814], [4.463, 5.141, 20.534], [7.909, 6.862, 24.239], [9.653, 1.286, 22.427], [6.156, 1.291, 22.425], [2.617, 10.302, 18.645], [9.551, 10.171, 18.371], [9.678, 2.283, 18.613], [0.81, 10.412, 20.516], [9.655, 6.541, 22.421], [9.652, 9.262, 22.234], [4.403, 6.864, 24.234], [6.224, 3.79, 20.068], [7.902, 10.676, 22.72], [6.154, 2.766, 23.806], [3.254, 0.881, 15.279], [4.288, 6.362, 18.798], [0.926, 2.609, 20.363], [2.597, 5.068, 18.661], [2.654, 2.767, 23.804], [4.402, 7.852, 20.333], [2.652, 6.543, 22.42], [1.129, 10.248, 12.945], [2.657, 7.582, 18.59], [7.863, 1.221, 18.851], [7.904, 1.617, 24.24], [9.655, 8.009, 23.814], [0.904, 9.304, 24.19], [6.155, 8.012, 23.816], [0.849, 7.817, 20.301], [7.899, 9.303, 24.192], [6.119, 7.28, 18.654], [7.752, 1.266, 16.748], [4.98, 1.896, 17.266], [1.053, 1.134, 16.747], [1.67, 1.868, 12.094], [10.363, 5.382, 14.239], [4.536, 2.556, 20.169], [1.327, 10.077, 15.155], [7.751, 5.788, 16.909], [8.644, 2.71, 14.938], [8.808, 3.888, 16.984], [4.382, 6.614, 16.57], [7.776, 8.564, 17.078], [9.668, 3.606, 13.541], [3.589, 3.745, 16.095], [5.337, 9.213, 15.021], [4.733, 10.758, 14.395], [10.18, 9.063, 15.938], [6.444, 7.297, 15.835], [1.854, 2.759, 16.049], [5.195, 4.498, 18.139], [2.682, 8.408, 15.099], [10.012, 2.5, 12.214], [6.383, 3.469, 15.884], [2.822, 6.644, 15.498]]}, "run_times": ["melt and quench of 2 cells with the learned potential PET-MAD, 64 runs (168 atoms): 2,430 to 6,181 s each on 4 vCPUs (AMD EPYC, Intel Xeon).", "r²SCAN relaxation, 128 runs (168 atoms): 105 to 1,023 s each on 16 vCPUs (AMD EPYC, Intel Xeon).", "HSE06 single point, 4 runs (168 atoms): 433 to 1,474 s each on 16 vCPUs (AMD EPYC, Intel Xeon)."]}